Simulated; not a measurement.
{"formula": "NaPb2ICl4", "space_group": "C2/m", "property": "refractive index and optical absorption", "method": {"name": "r²SCAN with spin–orbit coupling, by independent particles, with the shift that would give HSE06's gap without the coupling, and without excitons, local fields or phonons", "program": "dft", "known_error": "In our tests it missed 15 measured gaps of compounds of Tl, Pb or Bi by 0.4 eV on average, mostly too low, and eight refractive indices were 4% too high."}, "notes": ["Each transition is smeared by 0.1 eV, which limits how well an onset is placed.", "In our tests on five halides of Tl or Pb, HSE06's gap with the coupling was 0.4 to 1.0 eV narrower than the measured one.", "The remaining notes are on the crystal's structure and ground state.", "Without spin–orbit coupling, the gap in r²SCAN+rVV10 of a halide of Tl or Pb is typically about 10% too narrow.", "With spin–orbit coupling a gap in r²SCAN+rVV10 is usually too narrow, so it needn't be nearer the real one than the gap without."], "caution": "The crystal's structure or ground state is in some doubt; see the notes after the results.", "structure": {"cell": {"a": 13.368, "b": 4.175, "c": 8.448, "beta": 110.68}, "sites": [["Na", "2a", 0, 0, 0], ["Pb", "4i", 0.1932, 0, 0.718], ["I", "2d", 0, 0.5, 0.5], ["Cl", "4i", 0.1728, 0, 0.3222], ["Cl", "4i", 0.3671, 0, 0.0459]], "relaxed_in": "r²SCAN+rVV10", "starting_structure": "a calculated one from the Alexandria database"}, "values": {"refractive_index_at_long_wavelengths": 2.27, "electronic_permittivity": 5.16, "refractive_index_at_589_nm": 2.45, "refractive_index_at_589_nm_by_polarisation": {"at 23° from c": 2.19, "along b": 2.52, "at 44° from a": 2.62}, "birefringence_at_long_wavelengths": 0.303, "birefringence_at_589_nm": 0.432, "abbe_number": 7.7, "onset_of_direct_absorption_at_1_per_μm_eV": 2.85, "onset_above_band_gap_eV": 0.12, "onset_of_direct_absorption_at_10_per_μm_eV": 3.14, "direct_absorption_at_589_nm_per_μm": 0, "efficiency_of_an_ideal_solar_cell_0.5_μm_thick_by_direct_absorption_percent": 5.9}, "ground_state": {"method": "r²SCAN+rVV10", "program": "dft", "energy_above_hull_meV_per_atom": 34, "magnetic_order": "none"}, "notes_on_the_results": {"notes": ["Every transition is moved up by 0.46 eV, which without the coupling would make the least direct gap 3.56 eV, as in HSE06. The coupling narrows r²SCAN's least direct gap by 0.71 eV, to 2.39 eV, which the shift makes 2.85 eV. It narrows r²SCAN's band gap by 0.83 eV, and the same change turns the 3.56 eV in HSE06 into 2.73 eV.", "Some polarisation reaches 1 per μm at 2.85 eV, and at 3.02 eV all of them do, a spread of 0.17 eV. The first polarisation lies at 43° from a and the last at 28° from c, 84° apart.", "Up to 10 eV, the mean ε₂, smoothed by 0.1 eV, has peaks of 4.8 at 3.9 eV and 7.3 at 5.3 eV.", "Sunlight (AM1.5G) offers 3.7 mA/cm² above the band gap of 2.73 eV, of which a film 500 nm thick on a mirror, with no reflection at its front, absorbs 2.7 by direct transitions. With only the radiative loss of a perfect absorber with that gap, a film's efficiency would be 5.9%.", "Without the coupling, by the same functional and shift, absorption would reach 1 per μm at 3.69 eV, which is 0.13 eV above its band gap of 3.56 eV; the spread between polarisations would be 0.34 eV; the index at 589 nm would be 2.31; the Abbe number would be 14.3; a film's efficiency would be 0.7%.", "The remaining notes are on the crystal's structure and ground state.", "The crystal's relaxation moved far from the starting structure."]}, "run_times": {"this_property": ["r²SCAN single point, 2 runs (8 atoms): 12 s (48 k-points) and 17 s (200 k-points) on 4 vCPUs (Intel Xeon).", "r²SCAN single point with band energies, 2 runs (8 atoms, 48 k-points): 10 s (bands at 10 k-points) and 19 s (bands at 88 k-points) on 4 vCPUs (Intel Xeon).", "HSE06 single point with band energies (8 atoms, 30 k-points, bands at 7 k-points): 21 s on 16 vCPUs (Intel Xeon).", "r²SCAN+SOC single point with band energies (8 atoms, 48 k-points, with a search for the band edges over many further k-points): 12 s on 16 vCPUs (Intel Xeon).", "r²SCAN+SOC single point with independent-particle optics (8 atoms, 80 k-points, 2,160-point k-mesh for the optics, 162 bands): 8.7 min on 16 vCPUs (Intel Xeon).", "r²SCAN single point with independent-particle optics (8 atoms, 80 k-points, 2,160-point k-mesh for the optics, 81 bands): 76 s on 16 vCPUs (Intel Xeon).", "r²SCAN single point with independent-particle optics (8 atoms, 100 k-points, 81 bands, k·p interpolation between the k-points): 46 s on 4 vCPUs (Intel Xeon).", "Together these used 2.9 vCPU-hours."]}}